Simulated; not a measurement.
{"formula": "TiAs", "space_group": "P6_3/mmc", "property": "surface energy and work function", "of": {"face": "(1 0 -1 1)", "termination": "half a plane of As, with As at 0.25 Å and Ti at 0.87 Å beneath it as cut"}, "method": {"name": "r²SCAN on a slab", "program": "dft", "known_error": "In our r²SCAN tests, work functions were 0.2 eV too low on average and up to 0.7 (37 faces of 16 crystals), and five elements' mean surface energies within 21% of measurement; compounds' are untested."}, "notes": ["The surface stress is rough: in our test on one face of a metal, it went from 0.8 to 1.9 N/m with the mesh and the thickness.", "The cut leaves half of one plane on each side, and a face that ends in a whole plane can have very different values.", "The cut breaks 19.9 Ti–As (2.53 to 2.64 Å) bonds per nm², for the two new faces together.", "The slab is bare and stoichiometric. A learned potential (PET-OMat) chose its cut and starting positions, from which r²SCAN relaxed it. A reconstruction may have been missed, and no other thickness was tried."], "values": {"surface_energy_J_per_m2": 1.38, "work_function_eV": 4.57, "tensile_surface_stress_averaged_over_directions_N_per_m": 0.7, "outer_atoms_move_out_from_slab_middle_A": {"As": 0.06}}, "structure": {"cell": {"a": 3.643, "c": 12.026}, "sites": [["Ti", "4f", "1/3", "2/3", 0.6175], ["As", "2a", 0, 0, 0], ["As", "2c", "1/3", "2/3", 0.25]], "relaxed_in": "r²SCAN", "starting_structure": "a calculated one from the Materials Project", "slab": {"atoms": 64, "thickness_A": 12.2, "surface_cell": {"a": 7.29, "b": 12.57, "gamma": 81.7}}}, "ground_state": {"method": "r²SCAN", "program": "dft", "energy_above_hull_meV_per_atom": 0, "magnetic_order": "none"}, "notes_on_the_results": {"notes": ["Another cut of this face gives 1.31 J/m², as the mean of its two sides."]}, "run_times": {"this_property": ["The learned potential PET-OMat, first guess at the structure, which DFT may not use (8 atoms): 7 s on 4 vCPUs (AMD EPYC).", "The learned potential PET-OMat, screening and relaxations of candidate slabs, 3 runs (at most 112 atoms): from 29 s (1 face) to 2.7 min (13 faces) on 16 vCPUs (AMD EPYC), summing to 4.4 min.", "r²SCAN relaxation in a fixed cell, 3 runs (cell with vacuum): from 37 s (16 atoms, 60 k-points, 5 steps) to 1.9 min (64 atoms, 15 k-points, 6 steps) on 16 vCPUs (AMD EPYC), summing to 3.7 min.", "r²SCAN relaxation in a fixed cell (32 atoms, 30 k-points, cell with vacuum, 5 steps): 3.6 min on 4 vCPUs (Intel Xeon 6975P-C).", "r²SCAN single point, 3 runs: from 70 s (8 atoms, 1,575 k-points) to 3.9 min (32 atoms, 75 k-points, cell with vacuum) on 4 vCPUs (Intel Xeon), summing to 6.8 min.", "r²SCAN single point, 5 runs: from 28 s (16 atoms, 135 k-points, cell with vacuum) to 1.8 min (64 atoms, 40 k-points, cell with vacuum) on 16 vCPUs (AMD EPYC), summing to 4.9 min.", "Together these used 4.2 vCPU-hours.", "These runs were for 4 cuts of its faces together."]}}